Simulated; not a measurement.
{"formula": "MgCdTeSe", "space_group": "R3m", "property": "Seebeck coefficient against doping and temperature", "of": {"carriers": "electrons"}, "method": {"name": "Boltzmann equation at a constant relaxation time, on HSE06's bands with spin–orbit coupling, as our own script fitted them to its levels and r²SCAN's", "program": "The DFT code and BoltzTraP2 26.3.1", "known_error": "In our only tests with gaps over 1 eV in r²SCAN, on three oxides and TiCoSb, whose gaps reach 2.2 eV, it fell short of all 14 measured coefficients, typically by a third."}, "notes": ["BoltzTraP2 interpolated the bands from 120 k-points that symmetry leaves distinct, and misses further points near the edges by about 1 meV.", "Each mass is that of one parabolic band with as many electrons and the same conductivity or Seebeck coefficient.", "The values without an axis are for grains of all orientations side by side.", "While one sign of carrier conducts, the coefficient depends on how the relaxation time changes with energy, and not on its length. The second set of values has scattering in proportion to the density of states, which in doped crystals missed measurements by more, nearly always falling short, and sometimes had the wrong sign.", "The highest power factor is sought among the dopings of 10¹⁷ to 10²¹ per cm³ that give the coefficient the carriers' own sign, and leave the Fermi level within 0.5 eV of the gap.", "Doping only moves the Fermi level in the static crystal's bands, which is crude at 10²¹ per cm³. Phonon drag and polarons are left out, and whether the crystal can be so doped or so heated isn't calculated.", "The remaining notes are on the crystal's structure and ground state.", "The gap in r²SCAN+rVV10 is typically 20 to 30% too narrow, by our tests.", "With spin–orbit coupling a gap in r²SCAN+rVV10 is usually too narrow, so it needn't be nearer the real one than the gap without."], "caution": "Some of these results are doubtful; see the notes after them.", "structure": {"cell": {"a": 4.409, "c": 21.656}, "sites": [["Mg", "3a", 0, 0, 0], ["Cd", "3a", 0, 0, 0.4864], ["Te", "3a", 0, 0, 0.8709], ["Se", "3a", 0, 0, 0.364]], "relaxed_in": "r²SCAN+rVV10", "starting_structure": "a calculated one from the Alexandria database"}, "values": {"net_doping_per_cm3": [1e+18, 1e+19, 1e+20, 1e+21], "seebeck_coefficient_microvolt_per_K": {"300 K": [-263, -100, -27, null], "600 K": [-354, -170, -54, null], "900 K": [-410, -220, -80, null]}, "seebeck_coefficient_with_scattering_by_density_of_states_microvolt_per_K": {"300 K": [-213, -64, -9, null], "600 K": [-299, -121, -20, null], "900 K": [-350, -163, -33, null]}, "seebeck_coefficient_by_axis_microvolt_per_K": {"a": {"300 K": [-262, -99, -27, null], "600 K": [-353, -170, -53, null], "900 K": [-409, -219, -79, null]}, "c": {"300 K": [-264, -101, -27, null], "600 K": [-355, -172, -54, null], "900 K": [-411, -222, -80, null]}}, "conductivity_over_relaxation_time_1e18_per_ohm_m_s": {"300 K": [0.16, 1.6, 12, null], "600 K": [0.15, 1.5, 12, null], "900 K": [0.14, 1.4, 11, null]}, "conductivity_over_relaxation_time_by_axis_1e18_per_ohm_m_s": {"a": {"300 K": [0.16, 1.5, 11, null], "600 K": [0.15, 1.4, 11, null], "900 K": [0.14, 1.3, 11, null]}, "c": {"300 K": [0.17, 1.6, 13, null], "600 K": [0.16, 1.6, 12, null], "900 K": [0.15, 1.5, 12, null]}}, "undoped_seebeck_coefficient_microvolt_per_K": {"900 K": -398}, "undoped_seebeck_coefficient_with_scattering_by_density_of_states_microvolt_per_K": {"900 K": -824}, "undoped_seebeck_coefficient_by_axis_microvolt_per_K": {"a": {"900 K": -205}, "c": {"900 K": -950}}, "undoped_conductivity_over_relaxation_time_1e18_per_ohm_m_s": {"900 K": 0.00029}, "undoped_conductivity_over_relaxation_time_by_axis_1e18_per_ohm_m_s": {"a": {"900 K": 0.00032}, "c": {"900 K": 0.00022}}, "undoped_carriers_of_each_sign_per_cm3": {"900 K": 1400000000000000.0}, "fermi_level_above_the_conduction_band_bottom_eV": {"300 K": [-0.01, 0.09, 0.4, null], "600 K": [-0.08, 0.07, 0.39, null], "900 K": [-0.17, 0.03, 0.37, null]}, "conductivity_mass_in_electron_masses": {"300 K": [0.17, 0.18, 0.24, null], "600 K": [0.18, 0.19, 0.24, null], "900 K": [0.2, 0.2, 0.25, null]}, "seebeck_mass_in_electron_masses": {"300 K": [0.16, 0.17, 0.19, null], "600 K": [0.17, 0.17, 0.19, null], "900 K": [0.17, 0.18, 0.2, null]}, "highest_power_factor_over_relaxation_time_1e10_W_per_m_K2_s": {"300 K": 1.6, "600 K": 4.4, "900 K": 8.0}, "doping_at_that_power_factor_per_cm3": {"300 K": 6e+18, "600 K": 2e+19, "900 K": 3e+19}, "seebeck_coefficient_at_that_power_factor_microvolt_per_K": {"300 K": -132, "600 K": -134, "900 K": -134}, "gap_of_these_bands_eV": 1.53}, "ground_state": {"method": "r²SCAN+rVV10", "program": "dft", "energy_above_hull_meV_per_atom": 72, "magnetic_order": "none"}, "notes_on_the_results": {"notes": ["The bands are r²SCAN's, corrected by a fit to HSE06's own levels at 55 k-points. Near the edges the fit misses a point that is left out of it by about 1 meV, on average.", "The bands have a gap of 1.53 eV, against a gap of 1.30 eV in r²SCAN with spin–orbit coupling.", "Within 0.3 eV of their bottom, the conduction bands have minima at Γ (one valley).", "The undoped values hang on the gap, and the coefficient above all on the assumption that electrons and holes have the same relaxation time. At 900 K they hold only for a perfect crystal, since a real one's defects can outnumber so few carriers. At 900 K the coefficient can be tens of μV/K off, since the sums count no state over 18 kT from the Fermi level. At 300 and 600 K the gap is too wide for the sums to give them.", "A null Seebeck coefficient at one doping is where the Fermi level would lie over 0.5 eV beyond the gap, which wasn't calculated."]}, "run_times": {"this_property": ["r²SCAN single point, 2 runs (4 atoms): 7 s (108 k-points) and 10 s (338 k-points) on 4 vCPUs (AMD EPYC).", "r²SCAN single point with band energies, 2 runs (4 atoms, 108 k-points): 6 s (bands at 3 k-points) and 11 s (bands at 68 k-points) on 4 vCPUs (AMD EPYC).", "r²SCAN+SOC single point with band energies, 5 runs (4 atoms, 108 k-points): from 13 s (bands at 3 k-points) to 28 s (bands at 49 k-points) on 4 vCPUs (AMD EPYC), summing to 1.8 min.", "Gaussian-process model of a hybrid's correction to the bands, 3 runs: 1 to 2 s each on 4 vCPUs (AMD EPYC), summing to 4 s.", "HSE06+SOC single point with band energies, 2 runs (4 atoms, 49 k-points, light settings): 75 s (bands at 27 k-points) and 75 s (bands at 20 k-points) on 16 vCPUs.", "BoltzTraP2, band interpolation and Boltzmann transport (4 atoms, 8 bands, 120 irreducible k-points): 11 s on 4 vCPUs (AMD EPYC).", "BoltzTraP2, band interpolation and search for valleys (4 atoms, 8 bands, 120 irreducible k-points): 8 s on 4 vCPUs (AMD EPYC).", "Together these used 51 vCPU-minutes."]}}